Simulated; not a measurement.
{"formula": "In3VO7", "space_group": "Cmcm", "property": "dielectric response", "method": {"name": "r²SCAN perturbation theory, at 0 K", "program": "dft", "known_error": "In our tests against measurements, in r²SCAN, electronic permittivities over 5, in transition metals' compounds, were typically 16% too high (12 crystals)."}, "notes": ["The indices and the reflectance, at normal incidence, hold well below the gap and above the vibrations, and the polarisability is by Clausius and Mossotti's relation. A single permittivity is a mean over directions, and the single index and the reflectance follow from the mean electronic permittivity. The principal indices are listed lowest first, and the birefringence is their spread.", "Tensors have x along a and y in the plane of a and b, and a Born tensor is that of the atom at its site's listed position, with a row for each direction of the field. An element's sites are numbered in the structure's order.", "The listed frequencies are harmonic, at Γ and transverse, with each degenerate set given once, and a negative one is imaginary. Stability away from Γ wasn't calculated.", "The remaining notes are on the crystal's structure and ground state.", "The gap in r²SCAN is typically 20 to 30% too narrow, by our tests."], "values": {"static_permittivity": null, "electronic_permittivity": 6.09, "ionic_permittivity": null, "refractive_index": 2.47, "principal_refractive_indices": [2.276, 2.389, 2.719], "birefringence": 0.443, "reflectance_below_the_gap": 0.179, "electronic_polarisability_Å3_per_formula_unit": 19.8, "static_permittivity_tensor": null, "electronic_permittivity_tensor": [[5.71, 0, 0], [0, 5.18, 0], [0, 0, 7.39]], "born_charges_e": [{"site": "In1", "mean": 3.34, "tensor": [[3.14, 0, 0], [0, 3.34, 0], [0, 0, 3.55]]}, {"site": "In2", "mean": 3.71, "tensor": [[4.07, -0.06, 0.35], [0.26, 3.4, 0.51], [-0.16, 0, 3.65]]}, {"site": "V", "mean": 8.73, "tensor": [[6.9, 0, 0], [0, 5.73, 0], [0, 0, 13.55]]}, {"site": "O1", "mean": -4.23, "tensor": [[-1.13, 0, 0], [0, -1.2, 0.64], [0, 1.11, -10.35]]}, {"site": "O2", "mean": -2.25, "tensor": [[-2.28, 0, 0], [0, -2.38, 0.26], [0, 0.26, -2.1]]}, {"site": "O3", "mean": -2.6, "tensor": [[-2.71, -0.75, 0], [-0.79, -2.58, 0], [0, 0, -2.53]]}, {"site": "O4", "mean": -2.77, "tensor": [[-3.54, 1.62, 0], [1.79, -2.39, 0], [0, 0, -2.39]]}], "infrared_active_frequencies_cm-1": [-270, 62, 91, 106, 107, 127, 135, 148, 151, 154, 208, 217, 221, 225, 241, 284, 320, 332, 352, 358, 385, 387, 431, 448, 482, 515, 531, 541, 636, 681, 682, 1025], "permittivity_that_each_adds": null, "other_optical_frequencies_cm-1": [74, 112, 112, 126, 146, 187, 189, 210, 214, 223, 275, 314, 316, 327, 360, 365, 401, 407, 412, 419, 422, 446, 467, 485, 493, 498, 517, 532, 647, 710, 782], "highest_polar_longitudinal_frequency_cm-1": 1025}, "structure": {"cell": {"a": 10.263, "b": 7.384, "c": 6.953}, "sites": [["In", "4c", 0, 0.4403, 0.25], ["In", "8d", 0.25, 0.25, 0], ["V", "4c", 0, 0.9779, 0.25], ["O", "4a", 0, 0, 0], ["O", "8e", 0.3652, 0, 0], ["O", "8g", 0.1268, 0.1952, 0.25], ["O", "8g", 0.1326, 0.8257, 0.25]], "relaxed_in": "r²SCAN", "starting_structure": "a calculated one from the Alexandria database"}, "ground_state": {"method": "r²SCAN", "program": "dft", "energy_above_hull_meV_per_atom": 66, "magnetic_order": "none"}, "notes_on_the_results": {"notes": ["The static permittivity is too unsure to count as a result. A vibration at Γ is imaginary, at 270i cm⁻¹, so in r²SCAN the crystal would distort, unless zero-point motion or heat holds it. The ions' response holds only at a minimum. Moving the atoms along the vibration at 270i cm⁻¹ would lower the space group to Cmc2_1. From the electrons and the real vibrations alone, the static permittivity would be 40.2 along a, 29.5 along b and 27.1 along c, with a mean of 32.3.", "The lowest optical vibration's kinetic energy is 80% V and 18% O, and the highest one's 100% O.", "The structure's symmetry forbids piezoelectricity."]}, "run_times": {"this_property": ["r²SCAN DFPT Γ-point phonons, permittivity and Born charges with their ground state (22 atoms, 60 k-points, further k-points of its own for the field's response): 2.0 min on 16 vCPUs (AMD EPYC)."]}}